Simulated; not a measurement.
{"formula": "RaThSb2", "space_group": "R-3m", "property": "electric field gradients and quadrupole couplings", "method": {"name": "r²SCAN+rVV10", "program": "dft", "known_error": "In our tests on 74 crystals, 83 quadrupole couplings of various elements lay typically 10% from the measured ones, and within 25% four times in five, though small ones can be far off."}, "notes": ["The gradients are for atoms at rest. Vzz is the tensor's principal value of largest size. A coupling is the size of eQVzz/h, for the isotope's tabulated quadrupole moment Q (Stone, IAEA, INDC(NDS)-0833, 2021).", "Spin–orbit coupling is left out, which can move the gradients at and beside Th and Sb. In our tests it moved some heavy elements' by next to nothing, and Bi's in Bi₂Se₃ by over half.", "We haven't compared a gradient at Ra and Th with measurement, so the known error doesn't cover it.", "The remaining notes are on the crystal's structure and ground state.", "Nearly all the compounds of Ra from which the hull is built are copies of like elements' compounds, so a missing competing phase is likelier than usual.", "With spin–orbit coupling a gap in r²SCAN+rVV10 is usually too narrow, so it needn't be nearer the real one than the gap without."], "caution": "The crystal's structure or ground state is in some doubt; see the notes after the results.", "structure": {"cell": {"a": 4.709, "c": 24.386}, "sites": [["Ra", "3a", 0, 0, 0], ["Th", "3b", 0, 0, 0.5], ["Sb", "6c", 0, 0, 0.2368]], "relaxed_in": "r²SCAN+rVV10", "starting_structure": "a guess, made by putting other elements into another crystal's structure, with its cell estimated from like compounds, by learned potentials and a fit to DFT's volumes"}, "values": {"sites": {"Ra": {"Vzz_1e21_V_per_m2": -10.5, "asymmetry": 0.0}, "Th": {"Vzz_1e21_V_per_m2": 2.59, "asymmetry": 0.0, "isotope": "229Th", "quadrupole_coupling_size_MHz": 195, "highest_NQR_line_MHz": 58.4}, "Sb": {"Vzz_1e21_V_per_m2": 1.3, "asymmetry": 0.0, "Vzz_axis": "along c", "isotope": "121Sb", "quadrupole_coupling_size_MHz": 17.0, "highest_NQR_line_MHz": 5.11}}}, "ground_state": {"method": "r²SCAN+rVV10", "program": "dft", "energy_above_hull_meV_per_atom": 0, "magnetic_order": "none"}, "notes_on_the_results": {"notes": ["By Löwdin's projections, Sb's p orbital along the axis of Vzz holds 1.29 electrons, and the two across it 1.30 each on average. These counts move charge from anions to cations, so they compare only between sites with like neighbours, and to about 0.03 electron. In our tests an imbalance of under 0.2 electron followed the gradient poorly.", "The remaining notes are on the crystal's structure and ground state.", "In r²SCAN+rVV10, a gap as narrow as this crystal's is often half the real one, or less."]}, "run_times": {"this_property": ["r²SCAN+rVV10 single point with electric field gradients (4 atoms, 256 k-points): 30 s on 4 vCPUs (Intel Xeon).", "r²SCAN+rVV10 single point (4 atoms, 256 k-points): 31 s on 4 vCPUs (Intel Xeon).", "Together these used 4.1 vCPU-minutes."]}}